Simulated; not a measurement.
{"formula": "CoRhAs", "space_group": "P4/nmm", "property": "relaxed structure and formation energy", "method": {"name": "r²SCAN", "program": "dft", "known_error": "On magnetic metals in our tests, it missed measured formation enthalpies by 0.08 eV per atom and volumes by 2% on average. Its competing phases and elements may have used any of our builds. Put on one zero, their energies agreed within 0.13 meV per atom in nine of ten, but about one magnetic run in fifty ended in another state."}, "notes": ["A learned potential took the relaxation's first steps, and DFT finished it. No distortion of lower symmetry was looked for, except any that an order of spins or orbitals brings, so the crystal may be unstable against one.", "The hull is built from a list of measured and predicted phases of these elements, in the same method. Most of those were relaxed by a learned potential and then loosely by DFT, which in a few left the potential's cell as it was.", "In our tests the cohesive energies of 22 transition metals missed by 0.4 eV per atom on average, and a compound carries its elements' errors in proportion.", "The states at the Fermi level are averaged over about 0.1 eV.", "r²SCAN puts the magnetic metals Cr, Fe and Co too low in energy beside many of their compounds, so one that has been made can seem unstable, most of all where that element is among its competing phases. In our tests, the formation energies of CoSb, Co₂P, Zr₂Co, HfCo₂, FeGe, FeSi and Cr₃Si lay about 0.1 to 0.2 eV per atom above measured ones, but those of Pt's alloys with Cr or Fe (CrPt₃, FePt, FePt₃ and Fe₃Pt) lay about as far below.", "r²SCAN can give a metal moments that are too large, or that the real one lacks, and can choose the wrong order."], "caution": "Some of these results are doubtful; see the notes after them.", "structure": {"origin_choice": 2, "cell": {"a": 3.614, "c": 6.002}, "sites": [["Co", "2a", 0.75, 0.25, 0], ["Rh", "2c", 0.25, 0.25, 0.3622], ["As", "2c", 0.25, 0.25, 0.7564]], "relaxed_in": "r²SCAN", "before_relaxation": {"source": "a calculated one from the Alexandria database", "space_group": "P4/nmm", "origin_choice": 2, "cell": {"a": 3.639, "c": 6.054}, "sites": [["Co", "2a", 0.75, 0.25, 0], ["Rh", "2c", 0.25, 0.25, 0.3639], ["As", "2c", 0.25, 0.25, 0.7584]]}}, "values": {"formation_energy_eV_per_atom": -0.256, "energy_above_hull_meV_per_atom": 108, "cohesive_energy_eV_per_atom": 4.6, "band_gap_eV": 0.0, "states_at_fermi_level_per_eV_per_atom": 0.56, "unenhanced_sommerfeld_coefficient_mJ_per_K2_per_mol_of_atoms": 1.33, "density_g_per_cm3": 10.03, "volume_Å3_per_atom": 13.07, "magnetic_order": "antiferromagnetic", "kind_of_order_is_decided_in_this_method": true, "net_moment_μB_per_formula_unit": 0.0, "dimensions_of_bonding": 3, "is_polar": false, "nearest_neighbours_Å": {"Co–As": 2.32, "Rh–As": 2.37}, "neighbours": {"Co": "4 As at 2.32 Å, 4 Co at 2.56 Å and 4 Rh at 2.83 Å [CoAs₄ tetrahedron, angles 102 to 113°]", "Rh": "5 As (1 at 2.37 and 4 at 2.65 Å), 4 Co at 2.83 Å and 4 Rh at 3.04 Å", "As": "4 Co at 2.32 Å and 5 Rh (1 at 2.37 and 4 at 2.65 Å)"}, "lowest_mixture_of_other_formulas": [{"formula": "RhAs2", "space_group": "P2_1/c", "share_of_atoms": 0.333, "formation_energy_eV_per_atom": -0.568, "structure_is_from": "the Materials Project"}, {"formula": "Rh2As", "space_group": "Fm-3m", "share_of_atoms": 0.333, "formation_energy_eV_per_atom": -0.525, "structure_is_from": "the Materials Project"}, {"formula": "Co", "share_of_atoms": 0.333}], "energy_above_that_mixture_meV_per_atom": 108}, "measured": ["Measured on CoAsRh (Pnma): volume 12.99 Å³/atom (diffraction)."], "notes_on_the_results": {"notes": ["Through its 4 As, Co shares edges with 4 Co and 4 Rh, and corners with 4 Co (Co–As–Co 102°) and 12 Rh. Through its 5 As, Rh shares edges with 4 Co and 8 Rh, and corners with 12 Co and 4 Rh (Rh–As–Rh 149°).", "The formation energy is relative to ferromagnetic fcc Co (lower in r²SCAN than its usual form), fcc Rh and black As (not its usual form).", "Another structure of this formula, a measured one (COD 1008977) in space group Pnma, lies 6 meV per atom above the crystal.", "The relaxed crystal is itself among the listed phases, one built by analogy with a form of NiRhAs.", "In its magnetic order, a distortion strains the crystal by up to 0.6% and shifts atoms by up to 0.02 Å, which is averaged out in the structure that is given."]}, "run_times": {"relaxation_and_ground_state": ["The learned potential PET-OMat, first guess at the structure, which DFT may not use (6 atoms): 7 s on 4 vCPUs (Intel Xeon).", "r²SCAN single point, 6 runs: from 7 s (6 atoms, 128 k-points, spin-polarised) to 31 s (6 atoms, 2,048 k-points, spin-polarised) on 4 vCPUs, summing to 94 s.", "r²SCAN single point, 11 runs (spin-polarised): from 11 s (12 atoms, 288 k-points, light settings) to 60 s (24 atoms, 512 k-points) on 16 vCPUs (AMD EPYC), summing to 4.2 min.", "r²SCAN relaxation, 5 runs (spin-polarised): from 10 s (6 atoms, 500 k-points, 6 steps) to 49 s (24 atoms, 120 k-points, 7 steps) on 16 vCPUs (AMD EPYC), summing to 2.4 min.", "r²SCAN single point, 2 runs (spin-polarised, light settings): 67 s (12 atoms, 288 k-points) and 2.1 min (6 atoms, 576 k-points) on 4 vCPUs (AMD EPYC).", "r²SCAN single point with band energies (12 atoms, 1,024 k-points, bands at 401 k-points, spin-polarised): 54 s on 16 vCPUs (Intel Xeon).", "Together these used 2.3 vCPU-hours."]}}